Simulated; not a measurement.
{"formula": "Sr2Ag3Sn2", "space_group": "C2/m", "property": "plasma frequency and Fermi velocity", "method": {"name": "r²SCAN", "program": "The DFT code and BoltzTraP2 26.3.1", "known_error": "In our tests on 28 metals, its plasma frequencies missed the measured ones by 13% in the median and were mostly too high, most of all in the magnets Fe and FeSn, at 1.7 and 2.6 times the measured."}, "notes": ["BoltzTraP2 interpolated the bands from 2341 irreducible k-points. The sums over the Fermi surface are at 300 K, without spin–orbit coupling. The plasma frequency is Drude's, unscreened. All electrons are taken to have one mean free path λ, which isn't calculated. Correlations that make electrons heavier are left out."], "values": {"plasma_frequency_eV": 3.67, "rms_fermi_velocity_1e5_m_per_s": 7.6, "resistivity_times_mean_free_path_1e-16_ohm_m2": 29.5, "lowest_plasma_frequency_eV": 2.38, "highest_plasma_frequency_eV": 4.46, "resistivity_times_mean_free_path_along_best_axis_1e-16_ohm_m2": 19.7, "resistivity_times_mean_free_path_along_worst_axis_1e-16_ohm_m2": 61.5}, "structure": {"cell": {"a": 11.717, "b": 4.717, "c": 7.338, "beta": 115.08}, "sites": [["Sr", "4i", 0.3507, 0, 0.2481], ["Ag", "2a", 0, 0, 0], ["Ag", "4i", 0.0918, 0, 0.4202], ["Sn", "4i", 0.3637, 0, 0.7749]], "relaxed_in": "r²SCAN", "starting_structure": "a calculated one from the Alexandria database"}, "ground_state": {"method": "r²SCAN", "program": "dft", "energy_above_hull_meV_per_atom": 89, "magnetic_order": "none"}, "notes_on_the_results": {"notes": ["The plasma frequency is 4.46 eV along b, 3.85 at 18° from [101] and 2.38 at 10° from [10−1], with a root mean square of 3.67. On their own k-mesh, these sums have 0.23 states per eV and atom at the Fermi level.", "The resistivity times λ is 19.7 × 10⁻¹⁶ Ω m² along b, 28.9 at 8° from [101] and 61.5 at 20° from [10−1], with a harmonic mean of 29.5."]}, "run_times": {"this_property": ["r²SCAN single point with band energies, 8 runs (7 atoms, 288 k-points): from 14 s (bands at 119 k-points) to 24 s (bands at 1,171 k-points) on 16 vCPUs, summing to 2.6 min.", "BoltzTraP2, band interpolation and Boltzmann transport, 4 runs (7 atoms, 4 bands): from 4 s (119 irreducible k-points) to 31 s (2,341 irreducible k-points) on 4 vCPUs (AMD EPYC), summing to 48 s.", "Together these used 45 vCPU-minutes."]}}